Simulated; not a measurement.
{"formula": "PdPtCuGa", "space_group": "Pmmm", "property": "plasma frequency and Fermi velocity", "method": {"name": "r²SCAN", "program": "The DFT code and BoltzTraP2 26.3.1", "known_error": "In our tests on 28 metals, its plasma frequencies missed the measured ones by 13% in the median and were mostly too high, most of all in the magnets Fe and FeSn, at 1.7 and 2.6 times the measured."}, "notes": ["BoltzTraP2 interpolated the bands from 3888 irreducible k-points. The sums over the Fermi surface are at 300 K, without spin–orbit coupling. The plasma frequency is Drude's, unscreened. All electrons are taken to have one mean free path λ, which isn't calculated. Correlations that make electrons heavier are left out."], "values": {"plasma_frequency_eV": 4.48, "rms_fermi_velocity_1e5_m_per_s": 8.05, "resistivity_times_mean_free_path_1e-16_ohm_m2": 20.3, "lowest_plasma_frequency_eV": 3.62, "highest_plasma_frequency_eV": 5.58, "resistivity_times_mean_free_path_along_best_axis_1e-16_ohm_m2": 13.8, "resistivity_times_mean_free_path_along_worst_axis_1e-16_ohm_m2": 29.3}, "structure": {"cell": {"a": 3.495, "b": 3.965, "c": 3.996}, "sites": [["Pd", "1a", 0, 0, 0], ["Pt", "1g", 0, 0.5, 0.5], ["Cu", "1f", 0.5, 0.5, 0], ["Ga", "1d", 0.5, 0, 0.5]], "relaxed_in": "r²SCAN", "starting_structure": "a calculated one from the Alexandria database"}, "ground_state": {"method": "r²SCAN", "program": "dft", "energy_above_hull_meV_per_atom": 18, "magnetic_order": "none"}, "notes_on_the_results": {"notes": ["The plasma frequency is 5.58 eV along a, 4.01 along b and 3.62 along c, with a root mean square of 4.48. On their own k-mesh, these sums have 0.16 states per eV and atom at the Fermi level.", "The resistivity times λ is 13.8 × 10⁻¹⁶ Ω m² along a, 24.3 along b and 29.3 along c, with a harmonic mean of 20.3.", "The remaining notes are on the crystal's structure and ground state.", "The crystal lies 18 meV per atom above another structure of this formula, one from our own calculations in space group I-4m2."]}, "run_times": {"this_property": ["r²SCAN single point with band energies, 5 runs (4 atoms, 784 k-points): from 11 s (bands at 225 k-points) to 17 s (bands at 320 k-points) on 4 vCPUs (AMD EPYC), summing to 72 s.", "r²SCAN single point with band energies, 3 runs (4 atoms, 784 k-points): from 10 s to 12 s (both of those: bands at 1,944 k-points) on 16 vCPUs (AMD EPYC), summing to 33 s.", "BoltzTraP2, band interpolation and Boltzmann transport, 3 runs (4 atoms, 4 bands): from 9 s (225 irreducible k-points) to 16 s (1,450 irreducible k-points) on 4 vCPUs (AMD EPYC), summing to 35 s.", "BoltzTraP2, band interpolation and Boltzmann transport (4 atoms, 4 bands, 3,888 irreducible k-points): 57 s on 32 vCPUs (AMD EPYC).", "Together these used 46 vCPU-minutes."]}}